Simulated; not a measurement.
{"formula": "Ni2V8O15", "space_group": "C2/c", "property": "relaxed structure and formation energy", "method": {"name": "r²SCAN+U (U = 2.4 eV on Ni and 1 eV on V)", "program": "dft", "known_error": "On oxides and halides with a U in our tests, it missed measured formation enthalpies by 0.03 eV per atom and volumes by 1% on average. Its competing phases and elements may have used any of our builds. Put on one zero, their energies agreed within 0.13 meV per atom in nine of ten, but about one magnetic run in fifty ended in another state."}, "notes": ["A learned potential took the relaxation's first steps, and DFT finished it. No distortion of lower symmetry was looked for, except any that an order of spins or orbitals brings, so the crystal may be unstable against one.", "The hull is built from a list of measured and predicted phases of these elements, in the same method. Most of those were relaxed by a learned potential and then loosely by DFT, which in a few left the potential's cell as it was.", "The energies of the metals with a U, and of O₂, F₂ and Cl₂, each have a shift that is fitted to measured formation enthalpies.", "A label such as V1 counts that element's sites, in the structure's order.", "The formation energy is relative to Ni's fitted energy, V's fitted energy and O₂'s fitted energy.", "r²SCAN+U can choose the wrong magnetic order, or give one to a crystal that really has none."], "caution": "Some of these results are doubtful; see the notes after them.", "values": {"formation_energy_eV_per_atom": -2.295, "energy_above_hull_meV_per_atom": 19, "band_gap_eV": 0.0, "states_at_fermi_level_per_eV_per_atom": 0.14, "unenhanced_sommerfeld_coefficient_mJ_per_K2_per_mol_of_atoms": 0.32, "density_g_per_cm3": 5.1, "volume_Å3_per_atom": 9.95, "magnetic_order": "ferrimagnetic", "kind_of_order_is_decided_in_this_method": true, "net_moment_μB_per_formula_unit": 10.0, "dimensions_of_bonding": 3, "is_polar": false, "nearest_neighbours_Å": {"V–O": 1.86, "Ni–O": 2.01}, "neighbours": {"Ni": "6 O at 2.01 to 2.17 Å [NiO₆ octahedron, angles 78 to 102°]", "V1, V2 and V3": "6 O at 1.86 to 2.09 Å [VO₆ octahedron, uneven bonds, angles 79 to 102°]", "V4": "6 O at 1.94 to 2.13 Å [VO₆ octahedron, angles 78 to 99°]", "O1 and O5": "4 V at 1.97 to 2.13 Å", "O2, O3 and O4": "3 V at 1.86 to 2.09 Å and 1 Ni at 2.01 to 2.02 Å", "O6, O7 and O8": "3 V at 1.93 to 2.07 Å and 1 Ni at 2.09 to 2.17 Å"}, "shortest_distances_of_other_pairs_Å": {"Ni–V": 2.76, "V–V": 2.77}, "lowest_mixture_of_other_formulas": [{"formula": "V3O5", "space_group": "P-1", "share_of_atoms": 0.853, "formation_energy_eV_per_atom": -2.519, "structure_is_from": "the Materials Project"}, {"formula": "NiO", "space_group": "Fm-3m", "share_of_atoms": 0.133, "formation_energy_eV_per_atom": -1.234, "structure_is_from": "the Materials Project"}, {"formula": "Ni", "share_of_atoms": 0.013}], "energy_above_that_mixture_meV_per_atom": 19}, "structure": {"cell": {"a": 9.661, "b": 5.001, "c": 20.657, "beta": 94.2}, "sites": [["Ni", "8f", 0.1601, 0.2416, 0.1302], ["V", "8f", 0.0379, 0.2632, 0.9715], ["V", "8f", 0.0606, 0.2579, 0.8301], ["V", "8f", 0.14, 0.2549, 0.2702], ["V", "8f", 0.243, 0.2544, 0.5714], ["O", "4e", 0, 0.9417, 0.25], ["O", "8f", 0.0288, 0.4073, 0.1898], ["O", "8f", 0.07, 0.1145, 0.6094], ["O", "8f", 0.1029, 0.4364, 0.0476], ["O", "8f", 0.1289, 0.0925, 0.4886], ["O", "8f", 0.1619, 0.4105, 0.9119], ["O", "8f", 0.1909, 0.0619, 0.3497], ["O", "8f", 0.2307, 0.4031, 0.7859]], "relaxed_in": "r²SCAN+U (U = 2.4 eV on Ni and 1 eV on V)", "before_relaxation": {"source": "a calculated one from the Materials Project", "space_group": "C2/c", "cell": {"a": 9.793, "b": 5.097, "c": 21.026, "beta": 94.2}, "sites": [["Ni", "8f", 0.1564, 0.2443, 0.1304], ["V", "8f", 0.0388, 0.2619, 0.9718], ["V", "8f", 0.0621, 0.2517, 0.8305], ["V", "8f", 0.1395, 0.2536, 0.2693], ["V", "8f", 0.2422, 0.2512, 0.5716], ["O", "4e", 0, 0.9441, 0.25], ["O", "8f", 0.0262, 0.4036, 0.1904], ["O", "8f", 0.0684, 0.1088, 0.6084], ["O", "8f", 0.102, 0.44, 0.0482], ["O", "8f", 0.1279, 0.0945, 0.4885], ["O", "8f", 0.1645, 0.4043, 0.9115], ["O", "8f", 0.1939, 0.0647, 0.3482], ["O", "8f", 0.2337, 0.404, 0.7853]]}}, "notes_on_the_results": {"notes": ["The states at the Fermi level are averaged over about 0.1 eV. Its bands overlap so little that this average may be what gives it most of them, so they and the Sommerfeld coefficient are only rough.", "Through its 6 O, Ni shares a face with 1 V, edges with 3 V, and corners with 9 V. Through its 6 O, each V shares faces with 0 to 1 Ni and 0 to 1 V, edges with 0 to 2 Ni and 1 to 3 V, and corners with 0 to 4 Ni and 5 to 9 V (V–O–V 120 to 136°).", "No other structure of this formula was found to lie lower.", "The lowest calculated mixture of competing phases rests on the fitted energy of Ni, with which that metal's compounds are usually off by 0.1 eV for each of its atoms, and seldom by over 0.3. Alloys and other metal-rich compounds of Ni are left out in r²SCAN+U, and one of them might lower the mixture.", "Occupations of the d shells' natural orbitals, out of 1 for each spin, with U = 2.4 eV on Ni and 1 eV on V: Ni, majority 1.00, 0.99 × 4 and minority 0.99 × 3, 0.17 × 2; V1, majority 0.97, 0.64, 0.32, 0.27, 0.22 and minority 0.26, 0.23, 0.13, 0.11, 0.09; V2, majority 0.96, 0.80, 0.29, 0.27, 0.21 and minority 0.23, 0.22, 0.11, 0.09, 0.08; V3, majority 0.95, 0.78, 0.29, 0.27, 0.21 and minority 0.23 × 2, 0.12, 0.09 × 2. Other sites are left out.", "The electrons with a U may settle in several states, and this is the lowest that a search found in this cell.", "Any gap is under 0.05 eV, as the valence and conduction bands touch or nearly do.", "The crystal comes out as a metal with its U, which suits insulators: a U favours moments, and an order of charges or orbitals that would open a gap can be missed."]}, "run_times": {"relaxation_and_ground_state": ["The learned potential PET-OMat, first guess at the structure, which DFT may not use (50 atoms): 10 s on 4 vCPUs (Intel Xeon).", "r²SCAN+U single point (50 atoms, 25 k-points, spin-polarised): 2.5 min on 4 vCPUs (Intel Xeon 6975P-C).", "r²SCAN+U single point, 77 runs: from 17 s (50 atoms, 15 k-points, spin-polarised, light settings) to 12 min (50 atoms, 60 k-points, spin-polarised, light settings) on 16 vCPUs (AMD EPYC), summing to 3.8 h.", "r²SCAN+U single point, 2 runs (50 atoms, 60 k-points, spin-polarised, light settings): 6.9 to 8.9 min each on 32 vCPUs (Intel Xeon).", "r²SCAN+U search for the lowest filling of the orbitals, with its SCF unconverged (50 atoms, 9 k-points, spin-polarised, light settings): 3.5 min on 4 vCPUs (Intel Xeon Platinum 8559C).", "r²SCAN+U single point (50 atoms, 25 k-points, spin-polarised): 7.0 min on 4 vCPUs (Intel Xeon Platinum 8488C).", "r²SCAN+U single point, 5 runs (spin-polarised): from 5.1 min to 15 min (both of those: 50 atoms, 60 k-points, light settings) on 16 vCPUs (AMD EPYC), summing to 46 min.", "r²SCAN+U single point, 2 runs (50 atoms, 60 k-points, spin-polarised, light settings): 11 to 13 min each on 32 vCPUs (AMD EPYC).", "r²SCAN+U relaxation, 7 runs (50 atoms, 80 k-points, spin-polarised): from 7.2 min (9 steps) to 52 min (25 steps) on 16 vCPUs, summing to 2.9 h.", "r²SCAN+U single point, with its SCF unconverged (50 atoms, 60 k-points, spin-polarised, light settings): 9.5 min on 16 vCPUs (AMD EPYC).", "r²SCAN+U search for the lowest filling of the orbitals (50 atoms, 9 k-points, spin-polarised, light settings): 26 s on 16 vCPUs (AMD EPYC).", "r²SCAN+U single point with band energies, 3 runs (50 atoms, 192 k-points, spin-polarised): from 2.1 min (bands at 23 k-points) to 5.4 min (bands at 176 k-points) on 16 vCPUs (AMD EPYC), summing to 10 min.", "Together these used 146 vCPU-hours."]}}